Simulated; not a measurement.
{"material": "amorphous Ta₀.₅Y₀.₅O₁.₂₂N₀.₅₂ on GaN", "family": "amorphous insulators on GaN and silicon carbide", "design": {"channel": "GaN", "host": "Ta", "guest": "Y", "share": 0.5, "nitrogen": 0.3}, "what": "one cell of amorphous Ta₀.₅Y₀.₅O₁.₂₂N₀.₅₂", "formula": "Ta19Y19N20O46", "method": "Quenched from the melt with the learned potential PET-MAD, which also gave the vibrations, and relaxed with its cell in r²SCAN (our DFT code). The gap with vibrations is from one snapshot, so its difference from the gap at rest is noisy. A gap is at Γ. It passes over one filled level for every 20 anions, and up to as many empty ones that are spread over fewer than ten atoms. The optical permittivity is from r²SCAN in VASP.", "check_against_measurements": {"summary": "Barriers for holes were compared with 18 photoemission values from three groups, mostly of simple oxides on GaN. A change of insulator within one group's values was 0.63 eV off, against 1.03 eV for predicting no change, but among the metal oxides alone it was hardly better than predicting no change. Barriers for electrons failed the same check (1.6 eV off, no better than no change), and oxynitrides, the interface's own dipole and the other properties are unchecked.", "properties": {"barrier for holes": {"bar": "missed, with an error in a change of 0.63 eV, where 0.5 was allowed and predicting no change gives 1.03", "least_change_taken_as_resolved": "0.65 eV"}}, "failed": {"barrier for electrons": "an error in a change of 1.63 eV, against a bar of 0.50 and 1.60 for predicting no change"}}, "known_limit": "Against 12 measured cases on GaN and SiC, ten of this method's conduction edges were within about 0.8 eV, as often high as low. MgO's was about 3 eV too low, and that of an oxide of Al and Ti 1.5 eV too high. So a change in the barrier for electrons between insulators was no better than predicting none.", "caveats": ["By our own rule, a cell is partly crystallised if its cations' strongest Bragg peak is over half a perfect crystal's. Glassy ones have 0.15 to 0.4 of it, and some lie between.", "The hybrid's gaps of these glasses can miss those of real films by about 2 eV either way. Silica's is 9.9 eV against a measured 8.9 (Afanas'ev and Stesmans, 2000), and MgO's barriers on GaN are 2.3 eV for holes and 0.1 for electrons, against a measured 1.2 and 2.8 (Supardan and colleagues, 2019)."], "quench_ps": 14.7, "partly_crystallised": false, "density_g_cm3": 7.098, "optical_permittivity_zz": 4.891, "gap_ev": {"r2scan": 3.093, "hse06": 3.901, "dielectric_dependent_pbe0": 4.295, "dielectric_dependent_pbe0_with_vibrations": 4.003}, "cations": {"Ta": {"anions_around": 5.579, "median_bond_angstrom": 2.002}, "Y": {"anions_around": 6.684, "median_bond_angstrom": 2.33}}, "largest_force_left_ev_angstrom": 0.043, "structure_from_learned_potential": {"lattice_angstrom": [[11.26, 0.0, 0.0], [0.0, 11.26, 0.0], [0.0, 0.0, 11.26]], "sites_fractional": [["Ta", 0.1355, 0.72, 0.4041], ["Ta", 0.2015, 0.3956, 0.742], ["O", 0.2212, 0.1399, 0.4213], ["O", 0.4341, 0.8182, 0.3356], ["O", 0.9172, 0.4823, 0.3276], ["O", 0.5389, 0.1845, 0.8241], ["N", 0.5346, 0.4515, 0.8517], ["Y", 0.8959, 0.6226, 0.1542], ["O", 0.8305, 0.4655, 0.0584], ["Y", 0.0298, 0.907, 0.7038], ["Ta", 0.9524, 0.6705, 0.5963], ["O", 0.9852, 0.2715, 0.1467], ["Y", 0.4041, 0.6082, 0.476], ["Y", 0.6106, 0.0794, 0.2251], ["Ta", 0.5649, 0.0395, 0.5139], ["Ta", 0.8202, 0.9808, 0.9995], ["O", 0.1788, 0.9119, 0.8466], ["O", 0.5889, 0.6616, 0.448], ["O", 0.0086, 0.7461, 0.2774], ["N", 0.9601, 0.2507, 0.4468], ["O", 0.2806, 0.2874, 0.6379], ["Ta", 0.5277, 0.7741, 0.9474], ["Y", 0.1141, 0.6666, 0.913], ["N", 0.4745, 0.0826, 0.3774], ["Y", 0.7461, 0.539, 0.4253], ["O", 0.7597, 0.6934, 0.2786], ["N", 0.0747, 0.1951, 0.8288], ["Y", 0.3322, 0.8646, 0.7165], ["Y", 0.8522, 0.8605, 0.3582], ["O", 0.259, 0.7731, 0.505], ["O", 0.4858, 0.1306, 0.0867], ["N", 0.4663, 0.9276, 0.8739], ["O", 0.4887, 0.4878, 0.6194], ["O", 0.6007, 0.6991, 0.7889], ["Y", 0.6004, 0.3379, 0.6887], ["O", 0.8378, 0.7683, 0.7182], ["Y", 0.3698, 0.999, 0.0423], ["Y", 0.3332, 0.7331, 0.1785], ["O", 0.2964, 0.1259, 0.918], ["O", 0.475, 0.8416, 0.097], ["N", 0.7027, 0.8753, 0.9324], ["N", 0.3886, 0.6841, 0.9027], ["Y", 0.0725, 0.1752, 0.2852], ["Y", 0.3823, 0.2585, 0.4587], ["O", 0.6739, 0.8974, 0.2279], ["N", 0.7613, 0.0971, 0.8735], ["O", 0.9502, 0.0747, 0.6548], ["Ta", 0.021, 0.422, 0.448], ["O", 0.0134, 0.819, 0.509], ["O", 0.2107, 0.8639, 0.2831], ["N", 0.2468, 0.6123, 0.3106], ["O", 0.6442, 0.8874, 0.4467], ["O", 0.7331, 0.2046, 0.3236], ["Ta", 0.2123, 0.4694, 0.2214], ["O", 0.0625, 0.711, 0.7261], ["Ta", 0.8927, 0.1653, 0.7911], ["Y", 0.791, 0.3108, 0.1688], ["O", 0.9631, 0.9937, 0.894], ["N", 0.7818, 0.5277, 0.8196], ["N", 0.1439, 0.0433, 0.0941], ["Ta", 0.5152, 0.4579, 0.2197], ["N", 0.8147, 0.2784, 0.6792], ["N", 0.5098, 0.6266, 0.2152], ["Ta", 0.6046, 0.03, 0.829], ["O", 0.0645, 0.3649, 0.6289], ["O", 0.9172, 0.8856, 0.1118], ["O", 0.5268, 0.1962, 0.5784], ["O", 0.6341, 0.9636, 0.6825], ["O", 0.7725, 0.0989, 0.1082], ["Ta", 0.5907, 0.7637, 0.2985], ["Y", 0.0488, 0.3536, 0.9866], ["Ta", 0.4569, 0.5832, 0.7668], ["Y", 0.6496, 0.7751, 0.6096], ["O", 0.6936, 0.3664, 0.5067], ["N", 0.1526, 0.3708, 0.3498], ["O", 0.8143, 0.7188, 0.5014], ["O", 0.7403, 0.0792, 0.5179], ["N", 0.3492, 0.4071, 0.1447], ["N", 0.9267, 0.6959, 0.9624], ["O", 0.2822, 0.5381, 0.7241], ["O", 0.0033, 0.9914, 0.3025], ["N", 0.5964, 0.3721, 0.0777], ["Ta", 0.6745, 0.4847, 0.9675], ["Ta", 0.8941, 0.4276, 0.7419], ["Ta", 0.0787, 0.901, 0.1694], ["Y", 0.3059, 0.9591, 0.4319], ["N", 0.6606, 0.648, 0.0044], ["O", 0.675, 0.4406, 0.2778], ["O", 0.1029, 0.5193, 0.0966], ["O", 0.4409, 0.4247, 0.3758], ["N", 0.0821, 0.5897, 0.4973], ["O", 0.4331, 0.9558, 0.5816], ["Ta", 0.7922, 0.232, 0.4845], ["Ta", 0.142, 0.0648, 0.9173], ["N", 0.8864, 0.5104, 0.5875], ["O", 0.1897, 0.9836, 0.619], ["Ta", 0.7873, 0.7075, 0.8761], ["O", 0.4401, 0.7139, 0.6421], ["Y", 0.1159, 0.1657, 0.5895], ["Y", 0.4351, 0.2952, 0.9727], ["O", 0.1669, 0.7831, 0.0705], ["O", 0.0511, 0.4788, 0.8242], ["O", 0.8882, 0.313, 0.8889], ["O", 0.248, 0.3621, 0.8972]]}, "structure_after_r2scan": {"lattice_angstrom": [[11.188, 0.41, 0.2], [0.41, 11.311, -0.32], [0.2, -0.32, 11.385]], "sites_fractional": [["Ta", 0.1301, 0.7221, 0.3994], ["Ta", 0.2068, 0.4023, 0.7517], ["O", 0.2208, 0.133, 0.419], ["O", 0.4291, 0.8127, 0.3378], ["O", 0.918, 0.4704, 0.3301], ["O", 0.5345, 0.187, 0.8186], ["N", 0.5494, 0.4621, 0.8525], ["Y", 0.9066, 0.6297, 0.1458], ["O", 0.8432, 0.4656, 0.0653], ["Y", 0.044, 0.9006, 0.6831], ["Ta", 0.9398, 0.6668, 0.5919], ["O", 0.9821, 0.2604, 0.1458], ["Y", 0.3992, 0.6165, 0.4865], ["Y", 0.609, 0.0804, 0.2184], ["Ta", 0.5682, 0.0433, 0.5095], ["Ta", 0.8242, 0.976, 0.9947], ["O", 0.1696, 0.8728, 0.8355], ["O", 0.5811, 0.6645, 0.4549], ["O", 0.0024, 0.7541, 0.278], ["N", 0.9639, 0.2507, 0.4468], ["O", 0.2806, 0.2948, 0.6284], ["Ta", 0.5356, 0.7816, 0.9578], ["Y", 0.1308, 0.6862, 0.8899], ["N", 0.478, 0.081, 0.3773], ["Y", 0.7435, 0.5365, 0.4249], ["O", 0.7583, 0.6838, 0.281], ["N", 0.0531, 0.1822, 0.8657], ["Y", 0.3415, 0.9057, 0.7366], ["Y", 0.8439, 0.8736, 0.3793], ["O", 0.2459, 0.7726, 0.5043], ["O", 0.4838, 0.1476, 0.0829], ["N", 0.4839, 0.9319, 0.8788], ["O", 0.4775, 0.495, 0.6283], ["O", 0.5966, 0.6992, 0.7913], ["Y", 0.5997, 0.3426, 0.6823], ["O", 0.8202, 0.7634, 0.7157], ["Y", 0.3686, 0.0184, 0.0393], ["Y", 0.3387, 0.7306, 0.1726], ["O", 0.2778, 0.0635, 0.879], ["O", 0.4633, 0.8614, 0.1025], ["N", 0.7071, 0.8782, 0.9373], ["N", 0.3981, 0.6912, 0.9296], ["Y", 0.0745, 0.1701, 0.2806], ["Y", 0.3745, 0.2651, 0.4496], ["O", 0.6678, 0.8947, 0.2316], ["N", 0.762, 0.0989, 0.8784], ["O", 0.9586, 0.0758, 0.657], ["Ta", 0.0221, 0.4231, 0.445], ["O", 0.9968, 0.8223, 0.5088], ["O", 0.2022, 0.8622, 0.2906], ["N", 0.2473, 0.6144, 0.3045], ["O", 0.6441, 0.8788, 0.4471], ["O", 0.7371, 0.2029, 0.3198], ["Ta", 0.2171, 0.4667, 0.2246], ["O", 0.0482, 0.7041, 0.7142], ["Ta", 0.8893, 0.1657, 0.7972], ["Y", 0.7875, 0.308, 0.1673], ["O", 0.963, 0.9705, 0.879], ["N", 0.7936, 0.5346, 0.8168], ["N", 0.1473, 0.0294, 0.0942], ["Ta", 0.5182, 0.464, 0.219], ["N", 0.8182, 0.2756, 0.6749], ["N", 0.5191, 0.6288, 0.2122], ["Ta", 0.6116, 0.0355, 0.8304], ["O", 0.0661, 0.3676, 0.6339], ["O", 0.9204, 0.8891, 0.1074], ["O", 0.529, 0.2033, 0.5717], ["O", 0.6459, 0.975, 0.6793], ["O", 0.7682, 0.0991, 0.1054], ["Ta", 0.5959, 0.7652, 0.3035], ["Y", 0.0247, 0.3572, 0.9937], ["Ta", 0.4582, 0.5968, 0.7801], ["Y", 0.6355, 0.7803, 0.6153], ["O", 0.6982, 0.3655, 0.5072], ["N", 0.1651, 0.364, 0.3479], ["O", 0.8057, 0.7171, 0.4992], ["O", 0.7511, 0.0651, 0.4934], ["N", 0.3613, 0.4161, 0.1382], ["N", 0.9372, 0.692, 0.9553], ["O", 0.2746, 0.5498, 0.7646], ["O", 0.9918, 0.9987, 0.3047], ["N", 0.6108, 0.3841, 0.0715], ["Ta", 0.6936, 0.4879, 0.9611], ["Ta", 0.9013, 0.4193, 0.729], ["Ta", 0.0747, 0.895, 0.1761], ["Y", 0.3094, 0.9516, 0.4381], ["N", 0.6735, 0.6544, 0.0018], ["O", 0.671, 0.4327, 0.2848], ["O", 0.0945, 0.5031, 0.1175], ["O", 0.4352, 0.4309, 0.3735], ["N", 0.0753, 0.5897, 0.4826], ["O", 0.4461, 0.9552, 0.5794], ["Ta", 0.7972, 0.2245, 0.4758], ["Ta", 0.1206, 0.0369, 0.9243], ["N", 0.8833, 0.5071, 0.5839], ["O", 0.1994, 0.9934, 0.6221], ["Ta", 0.7976, 0.7065, 0.875], ["O", 0.4238, 0.7248, 0.6611], ["Y", 0.1143, 0.1706, 0.5845], ["Y", 0.4544, 0.3156, 0.9724], ["O", 0.1616, 0.7687, 0.0749], ["O", 0.0513, 0.465, 0.8305], ["O", 0.863, 0.3237, 0.8854], ["O", 0.2607, 0.3396, 0.8866]]}, "run_times": ["r²SCAN and HSE06 on the channel's crystal in our DFT code (4 atoms): 11 s on 16 vCPUs (Intel Xeon).", "melt, quench and vibrations of the glass with PET-MAD, 6 runs (104 atoms): 2,292 to 4,140 s each on 4 vCPUs (AMD EPYC).", "r²SCAN relaxation of the glass in our DFT code, 6 runs (104 atoms): 187 to 1,964 s each on 16 vCPUs (AMD EPYC, Intel Xeon).", "levels of the glass in our DFT code, once with HSE06 and twice with dielectric-dependent PBE0, 6 runs (104 atoms): 296 to 959 s each on 16 vCPUs (AMD EPYC, Intel Xeon).", "melt and quench of the insulator on the channel with PET-MAD, 10 runs (280 atoms): 1,404 to 2,167 s each on 16 vCPUs (AMD EPYC).", "r²SCAN relaxation of the stack in our DFT code, 10 runs (370 atoms): 346 to 1,649 s each on 16 vCPUs (AMD EPYC, Intel Xeon)."]}